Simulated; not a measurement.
{"formula": "ZrRh", "space_group": "Pm-3m", "property": "orbital make-up of the electronic states", "method": {"name": "r²SCAN, with Löwdin's projections of the states", "program": "our DFT code", "known_error": "In our tests on 61 crystals, our DFT code and VASP agreed within 0.05 eV on a centre and 1 point on a share nine times in ten, but another choice of orbitals often changes a share by 10 to 60% of itself, and typically moves a centre by 0.1 eV, or by 0.3 for an early metal's d and 0.7 for a metal's p."}, "notes": ["Our DFT code projects the states on free atoms' orbitals, made orthogonal by Löwdin's method, and our own script averages over energy, so counts and shares are approximate.", "A shell's centre is the mean energy of the middle 80% of its filled states, over all its element's atoms, and its marks are the means around their 10% and 90% points. Its count includes its share of the bonds, so a formally empty shell has one too.", "Energies are from the Fermi level, and states are counted down to −12 eV, or −17 for Zr 4d. A shell may have gaps between its marks, so its centre is a mean and needn't be a level. Weight in a distant band can pull a mark far out, and the centre too.", "Densities of states are of both spins, and are converged to about 5%, except beside narrow peaks and in dips. Those at the Fermi level are averaged over about 0.1 eV, so beside a steep edge they take in its tail.", "The rest of the states lies in shells that aren't named, such as most elements' outer s, or in no orbital, as between the atoms. Most metals' empty p shells aren't projected on, so their neighbours' counts and shares take in part of that weight.", "The remaining notes are on the crystal's structure and ground state.", "A real form can lie above another if it is made at high pressure or temperature. DFT can also misrank two forms, as r²SCAN puts rutile above anatase, and hcp Co above bcc."], "caution": "The crystal's structure or ground state is in some doubt; see the notes after the results.", "values": {"filled_shells": {"Zr 4d": {"electrons_per_atom": 2.9, "centre_eV": -3.06, "lower_mark_eV": -4.8, "upper_mark_eV": -0.4}, "Rh 4d": {"electrons_per_atom": 8.3, "centre_eV": -3.27, "lower_mark_eV": -4.6, "upper_mark_eV": -1.6}}, "states_at_the_fermi_level_per_eV_per_atom": 0.93, "mean_states_per_eV_per_atom_in_ranges_from_the_fermi_level": {"−1.5 to 0 eV": 0.5, "−0.3 to 0 eV": 0.9, "0 to 0.3 eV": 1.02, "0 to 1.5 eV": 1.28}, "shares_at_the_fermi_level_percent": {"Zr 4d": 48, "Rh 4d": 38, "the rest": 14}, "states_at_the_fermi_level_per_eV_per_atom_of_its_element": {"Zr 4d": 0.89, "Rh 4d": 0.71}}, "structure": {"cell": {"a": 3.281}, "sites": [["Zr", "1a", 0, 0, 0], ["Rh", "1b", 0.5, 0.5, 0.5]], "relaxed_in": "r²SCAN", "starting_structure": "a calculated one from the Materials Project"}, "ground_state": {"method": "r²SCAN", "program": "our DFT code", "energy_above_hull_meV_per_atom": 77, "magnetic_order": "none"}, "notes_on_the_results": {"notes": ["Within 1.5 eV of the Fermi level the density of states, per eV and atom and averaged over about 0.1 eV, is highest (1.51) at +1.15 eV. Within 1.5 eV of the Fermi level it is lowest (0.24) at −1.05 eV.", "The remaining notes are on the crystal's structure and ground state.", "The crystal lies 77 meV per atom above another structure of this formula, one from the Materials Project in space group Pnma."]}, "run_times": {"this_property": ["Our DFT code, r²SCAN single point with density of states (2 atoms, 11×11×11 k-mesh, 20×20×20 k-mesh for the density of states): 5 s on 4 vCPUs (AMD EPYC)."]}}